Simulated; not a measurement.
{"formula": "Co4PdAl5", "space_group": "P4/mmm", "property": "plasma frequency and Fermi velocity", "method": {"name": "r²SCAN", "program": "The DFT code and BoltzTraP2 26.3.1", "known_error": "In our tests on 28 metals, its plasma frequencies missed the measured ones by 13% in the median and were mostly too high, most of all in the magnets Fe and FeSn, at 1.7 and 2.6 times the measured."}, "notes": ["BoltzTraP2 interpolated the bands from 2640 irreducible k-points. The sums over the Fermi surface are at 300 K, without spin–orbit coupling, averaged over magnetic domains. The plasma frequency is Drude's, unscreened. All electrons are taken to have one mean free path λ, which isn't calculated. Correlations that make electrons heavier are left out.", "These are the figures of the magnetic order that is given, and can change much with that order.", "The remaining notes are on the crystal's structure and ground state.", "r²SCAN puts the magnetic metals Cr, Fe and Co too low in energy beside many of their compounds, so one that has been made can seem unstable, most of all where that element is among its competing phases.", "r²SCAN can give a metal moments that are too large, or that the real one lacks, and can choose the wrong order."], "caution": "The crystal's structure or ground state is in some doubt; see the notes after the results.", "structure": {"cell": {"a": 2.867, "c": 14.591}, "sites": [["Co", "2g", 0, 0, 0.2083], ["Co", "2g", 0, 0, 0.4033], ["Pd", "1a", 0, 0, 0], ["Al", "1d", 0.5, 0.5, 0.5], ["Al", "2h", 0.5, 0.5, 0.1151], ["Al", "2h", 0.5, 0.5, 0.3073]], "relaxed_in": "r²SCAN", "starting_structure": "a calculated one from the Alexandria database"}, "values": {"plasma_frequency_eV": 3.78, "rms_fermi_velocity_1e5_m_per_s": 4.64, "resistivity_times_mean_free_path_1e-16_ohm_m2": 17.5, "lowest_plasma_frequency_eV": 3.56, "highest_plasma_frequency_eV": 3.89, "resistivity_times_mean_free_path_along_best_axis_1e-16_ohm_m2": 16.4, "resistivity_times_mean_free_path_along_worst_axis_1e-16_ohm_m2": 20.3}, "ground_state": {"method": "r²SCAN", "program": "dft", "energy_above_hull_meV_per_atom": 19, "magnetic_order": "antiferromagnetic"}, "notes_on_the_results": {"notes": ["The plasma frequency is 3.89 eV in the ab plane and 3.56 along c, with a root mean square of 3.78. On their own k-mesh, these sums have 0.30 states per eV and atom at the Fermi level.", "The resistivity times λ is 16.4 × 10⁻¹⁶ Ω m² in the ab plane and 20.3 along c, with a harmonic mean of 17.5.", "The remaining notes are on the crystal's structure and ground state.", "In its magnetic order, a distortion strains the crystal by up to 1.2%, which is averaged out in the structure that is given."]}, "run_times": {"this_property": ["r²SCAN single point with band energies, 18 runs (20 atoms, 392 k-points, spin-polarised): from 27 s (bands at 72 k-points) to 79 s (bands at 320 k-points) on 16 vCPUs (AMD EPYC), summing to 17 min.", "BoltzTraP2, band interpolation and Boltzmann transport, 5 runs (20 atoms, 18 bands): from 7 s (72 irreducible k-points) to 51 s (2,640 irreducible k-points) on 4 vCPUs (AMD EPYC), summing to 87 s.", "Together these used 4.5 vCPU-hours."]}}